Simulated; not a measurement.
{"property": "XPS core-level shifts at a defect", "host": "α-Al₂O₃", "formula": "Al2O3", "space_group": "R-3c", "defect": "an interstitial Ag", "symbol": "Ag_i(+1)", "charge": 1, "series": ["Core-level shifts of Ag in α-Al₂O₃", "Core-level shifts of the host's atoms around an interstitial guest in α-Al₂O₃"], "method": "Every value is calculated by DFT, and not measured, in the plane-wave PAW program VASP 6.6.1. The cell has 190 sites, on a lattice from r²SCAN in our DFT code, with one mean-value k-point, a cutoff of 410 eV and the PAW files Ag, Al_GW and O. The start is the lowest state of this charge in an earlier search of many sites, shapes and spins, in r²SCAN and HSE06. Its relaxation is in the meta-GGA r²SCAN, as a closed shell. That state's bonds, charges and core levels are used to choose at most three atoms, within 5.5 Å of the defect. On that structure, r²SCAN, the screened hybrid HSE06 and the GGA PBEsol give each one's binding energy as the difference of two total energies (ΔSCF), without and with a whole core hole. Its electron leaves the cell, the valence electrons relax, and the atoms and the other core electrons are held. The hole has no spin, and there is no spin–orbit coupling. Such an energy holds a constant of the PAW file, so only its shift is given, from a reference in the same supercell. Our own code aligns each cell with the perfect one by its far atoms' core levels, and takes out the potential of a charged defect's images, as Kumagai and Oba's point charges (Phys. Rev. B 89, 195205) in the crystal's calculated static permittivity. Bader charges are from critic2, with the smooth valence density summed in the whole density's basins, so they can differ from all-electron ones. The warm-ups start from neutral atoms' density, which in a charged cell draws a harmless warning from VASP's mixer (BRMIX).", "definitions": "A positive shift is to a higher binding energy. It's that between two peaks of one sample, with one Fermi level, in the limit of few defects. A defect that moves the Fermi level also moves all the peaks together, which isn't counted. A charged defect's own potential is counted, with no screening by free carriers or by a nearby defect of the other sign. The initial-state part is from the Kohn–Sham core level in the ground state, and the screening part is the rest, which is negative where the electrons screen the hole better than at the reference. The final state is the one that an SCF with a closed shell reached, and there are no satellites, widths or intensities. Few atoms lie beside a dilute defect, so a shift doesn't show that its peak could be seen. A small v is a vacancy.", "lab_check": "This method missed its lab check, whose mark was a mean miss of 25%. On 36 shifts of a host's atom with one or two known bonds changed, r²SCAN's mean miss was 0.63 eV, or 56% of the measured shifts' mean size (59% in HSE06 and 52% in PBEsol). Of the 34 that were measured at 0.3 eV or more, it gave 33 the right sign and 1 almost no shift, but it gave the smaller shift of Si–H in silicon the wrong sign. All are lines of O, C, Si, Ge or As, so no metal's line was checked, and none was measured at a lone defect in a bulk crystal. They are of the same bond at a surface, at an interface or in a film, where its strain, screening and charge differ. Our shift was too large in 13 of the 14 where our defect was charged (mostly O–H), and too small in 15 of the 22 where it was neutral. On 6 shifts between two forms of a guest, mostly in heavily doped or implanted samples, r²SCAN's mean miss was 2.55 eV (89%), with every sign right. Most of that miss is from two shifts in SiO₂ between forms of opposite charge, which it made about 2.5 times too large.", "known_error": "In our tests in r²SCAN, a cell about twice as large moved 35 shifts at 16 charged defects by a mean 0.02 eV (1.5% of their mean size) and at most 0.08, and 12 shifts at 6 neutral ones by a mean 0.04 eV (6%) and at most 0.15, at a deep defect in silicon. A cutoff of 600 eV with harder PAW files for the light elements moved 20 shifts by a mean 0.01 eV (0.7%). Like atoms' core levels in the perfect cells differ by up to 0.04 eV, and mostly by under 0.01, so a shift of under 0.1 eV means little. Searching 47 defects again, with three times the random moves, found a state that was over 0.1 eV lower at 5 of their 154 stable charges (3%), all in oxides.", "notes": ["In the search for starts, the same atoms had a lower state as another defect, so this one is metastable.", "In our tests on a few gas molecules, the frozen core of this PAW file for Al put two Al 2p shifts a mean 0.15 eV (12%) off all-electron ΔSCF's in PySCF."], "lines": [{"line": "Ag 3d", "atom": "Ag1", "which": "the defect's own Ag", "neighbours_in_r²SCAN": "6 O at 2.17 to 2.18 Å and 2 Al at 2.25 to 2.26 Å", "Bader_charge_in_r²SCAN_e": 0.38, "against": "the line of Ag_Al(-2) in the same crystal", "shift_eV": {"r²SCAN": 2.91, "HSE06": 2.94, "PBEsol": 2.8}, "agreement_between_methods": "The three methods agree on the sign. They span 0.14 eV, or 5% of their mean size.", "parts_in_r²SCAN_eV": {"initial_state": 2.98, "screening": -0.07}, "alignment_and_images_included_in_r²SCAN_eV": 1.13, "reference_sites_in_r²SCAN": [{"neighbours": "6 O at 2.08 to 2.53 Å", "Bader_charge_e": 0.59}]}, {"line": "O 1s", "atom": "O7", "which": "the O whose bonds the defect changes most, or one of several such, which is on or near a site of its own, 2.2 Å from the nearest part of the defect", "neighbours_in_r²SCAN": "4 Al at 1.89 to 2.12 Å and 1 Ag at 2.18 Å", "Bader_charge_in_r²SCAN_e": -1.6, "against": "the line of O in the perfect crystal", "shift_eV": {"r²SCAN": 0.14, "HSE06": 0.17, "PBEsol": 0.15}, "agreement_between_methods": "The three methods agree on the sign. They span 0.03 eV, or 20% of their mean size.", "parts_in_r²SCAN_eV": {"initial_state": 0.65, "screening": -0.51}, "alignment_and_images_included_in_r²SCAN_eV": 0.49, "reference_sites_in_r²SCAN": [{"neighbours": "4 Al at 1.86 to 1.97 Å", "Bader_charge_e": -1.67}]}, {"line": "Al 2p", "atom": "Al8", "which": "the Al whose bonds the defect changes most, or one of several such, which is on or near a site of its own, 2.3 Å from the nearest part of the defect", "neighbours_in_r²SCAN": "6 O at 1.82 to 2.08 Å and 1 Ag at 2.25 Å", "Bader_charge_in_r²SCAN_e": 2.48, "against": "the line of Al in the perfect crystal", "shift_eV": {"r²SCAN": 0.63, "HSE06": 0.69, "PBEsol": 0.59}, "agreement_between_methods": "The three methods agree on the sign. They span 0.10 eV, or 16% of their mean size.", "parts_in_r²SCAN_eV": {"initial_state": 0.86, "screening": -0.23}, "alignment_and_images_included_in_r²SCAN_eV": 0.49, "reference_sites_in_r²SCAN": [{"neighbours": "6 O at 1.86 to 1.97 Å", "Bader_charge_e": 2.51}]}], "structure_in_r²SCAN": {"shape": "One Ag lies between the sites, with 6 O at 2.17 to 2.18 Å and 2 Al at 2.25 to 2.26 Å.", "largest_force_eV_per_Å": 0.02, "nearest_and_most_shifted_atoms": {"columns": "atom, x, y and z (Å from the defect's middle), Bader charge (e), and initial-state shift (eV; Ag 3d, Al 2p and O 1s) from its own site in the perfect crystal, or for one of the defect's own atoms from its reference", "rows": ["Ag1 0.000 0.000 0.000 +0.38 +2.98", "O2 -0.855 1.583 -1.219 -1.60 +0.65", "O3 1.800 -0.062 -1.218 -1.60 +0.65", "O4 0.944 1.523 1.235 -1.60 +0.65", "O5 -0.951 -1.535 -1.216 -1.60 +0.65", "O6 -1.796 0.050 1.234 -1.60 +0.65", "O7 0.846 -1.587 1.232 -1.60 +0.65", "Al8 -0.003 -0.006 -2.254 +2.48 +0.86", "Al9 -0.003 -0.006 2.262 +2.48 +0.86", "Al10 2.457 1.412 -0.244 +2.51 +0.57", "Al11 0.000 2.833 0.259 +2.51 +0.57", "Al12 -2.458 1.416 -0.244 +2.51 +0.56", "Al13 2.454 -1.424 0.259 +2.51 +0.57", "Al14 -0.004 -2.841 -0.244 +2.51 +0.56", "Al15 -2.458 -1.422 0.259 +2.51 +0.56", "O16 1.439 2.734 -1.065 -1.67 +0.53"]}, "references": {"Ag_Al(-2)": "One Ag lies 0.52 Å from a 6-fold site of Al, with 6 O at 2.08 to 2.53 Å."}, "primitive_cell_Å": ["-4.7596 0.0000 0.0000", "2.3798 -4.1219 0.0000", "-2.3798 1.3740 4.3321"], "supercell_matrix": [[-2, -3, -1], [0, 2, -1], [3, 0, -1]], "nearest_image_Å": 12.7}, "run_times": ["r²SCAN relaxation in VASP, with core levels and a triplet's single point, 2 runs (190 to 191 atoms): 730 to 900 s each on 16 vCPUs (AMD EPYC).", "r²SCAN relaxation of the perfect cell in VASP, with core levels and Bader charges (190 atoms): 284 s on 16 vCPUs (AMD EPYC).", "r²SCAN single point in VASP, and its Bader charges in critic2, 3 runs (190 to 191 atoms): 200 to 301 s each on 16 vCPUs (AMD EPYC).", "r²SCAN single points without a core hole and with each, in VASP, from a semilocal warm-up, 4 runs (190 to 191 atoms): 298 to 1,181 s each on 16 vCPUs (AMD EPYC, Intel Xeon).", "HSE06 single point without a core hole, in VASP, from a semilocal warm-up, 3 runs (190 to 191 atoms): 979 to 1,644 s each on 16 vCPUs (AMD EPYC, Intel Xeon).", "HSE06 single point with a core hole, in VASP, from a semilocal warm-up, 6 runs (190 to 191 atoms): 1,090 to 1,523 s each on 16 vCPUs (AMD EPYC, Intel Xeon).", "PBEsol single points without a core hole and with each, in VASP, from a semilocal warm-up, 4 runs (190 to 191 atoms): 177 to 795 s each on 16 vCPUs (AMD EPYC, Intel Xeon).", "PBEsol single point without a core hole, in VASP, from a semilocal warm-up (190 atoms): 63 s on 16 vCPUs (Intel Xeon)."]}